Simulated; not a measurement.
{"material": "Fm-3m AcH₂(110) on I4/mcm Cr₅B₃(101)", "family": "joints between two conductors", "design": {"substrate": "Cr5B3", "film": "AcH2", "fit": 1}, "method": "One abrupt interface between two stoichiometric slabs in vacuum, at 0 K, with the film strained to the substrate. Indices are on the axes of each space group's standard setting. Each crystal was relaxed beforehand in r²SCAN+rVV10 in VASP. The learned potential PET-MAD ranked its faces and endings, and with D3 chose the arrangement, and but for magnetic metals and some other magnets set the film's thinning and inner displacements and each slab's far face, which DFT holds as they are. r²SCAN+rVV10 in our DFT code (PAW, 480 eV, dipole correction) relaxed up to 6 Å on each side of the interface, and the same atoms of each slab alone, for up to three pairs of endings. The values are those of the pair with the highest work of separation less the cost of its two cuts, which is the potential's less what the bare slabs gain in DFT.", "check_against_measurements": {"summary": "The works were compared with published values for 30 pairs. The 6 pairs of solid elements, whose values rest on estimated surface energies, were 0.27 J/m² off (root mean square), but the 24 of a metal on a carbide, nitride or boride, mostly measured as liquid drops and then raised by 28% (the median by which the solid metals' calculated surface energies exceed their liquids' measured surface tensions), were 1.3 J/m² too high on average, and their differences hardly beat predicting none (1.15 against 1.26 J/m²). The work functions of 41 faces, nearly all of elements, were 0.31 eV off, and 0.11 eV too low on average. Works between other compounds, and the distance, are unchecked. About a fifth of the library was added after this comparison: most of its magnets, ordered alloys and semimetals, every crystal of over 24 atoms, and those with Pr, Nd or a noble gas.", "properties": {"work of separation": {"bar": "missed, with an error in a change of 1.18 J/m², against a bar of 0.45 and 1.44 for predicting no change", "least_change_taken_as_resolved": "1.45 J/m²"}, "contact potential": {"bar": "missed, with an error in a change of 0.41 eV, against a bar of 0.30 and 0.82 for predicting no change", "least_change_taken_as_resolved": "0.45 eV"}}}, "warnings": ["Nothing tests how far the two crystals would react in time, or whether this interface could be grown. Other faces, endings or oxygen contents can give very different values."], "caution": "Some of these results are doubtful; see the notes after them.", "substrate": {"formula": "Cr5B3", "space_group": "I4/mcm", "lattice_lengths_A": [5.404, 5.404, 9.836], "face": "(101)", "cells_in_the_ending": 1, "outer_planes_before_relaxing": "Cr, B at 0.3 Å, Cr₃ at 0.9 Å, B at 1.4 Å", "on_the_relaxed_bare_face": "each element's outermost atom lies at a depth of 0.0 Å for Cr and 0.1 Å for B", "bare_work_function_eV": 4.53}, "film": {"formula": "AcH2", "space_group": "Fm-3m", "lattice_lengths_A": [5.901, 5.901, 5.901], "face": "(110)", "cells_in_the_ending": 1, "outer_planes_before_relaxing": "AcH₂, AcH₂ at 2.1 Å", "on_the_relaxed_bare_face": "each element's outermost atom lies at a depth of 0.0 Å for H and 0.1 Å for Ac", "note": "The lattice lengths are the unstrained crystal's, and the bare levels the strained film's.", "bare_work_function_eV": 2.0}, "fit": "4 cells of AcH₂(110) on 3 of Cr₅B₃(101), with [1-11] along [1-3-1], in 91.0 Å² and 192 atoms; the film is strained by −2.9% and −4.9% in the plane and +2.0% along its normal", "values": {"work_of_separation_J_per_m2": 2.63, "shortest_distance_across_A": 1.73, "contact_potential_eV": -2.53}, "standard_errors": {"work_of_separation_J_per_m2": 0.05, "contact_potential_eV": 0.16}, "definitions": {"work_of_separation_J_per_m2": "The energy to part the interface into two relaxed slabs, with the film still strained.", "shortest_distance_across_A": "The shortest distance between an atom of the substrate and one of the film.", "contact_potential_eV": "The film's work function less the substrate's, on the bare faces that join.", "standard_errors": "Rough allowances for tied endings, a field in a slab, charge in r²SCAN's bands or a semimetal's gap on the k-mesh. They aren't statistical, and leave out the method's own error."}, "search": ["the learned potential PET-MAD, with D3's dispersion, relaxed 30 placings of 3 pairs of endings, and has a work of separation of 3.01 J/m² for this one", "Cr₅B₃ ends, before relaxing and in one cell of its face, in Cr, B at 0.3 Å, Cr₃ at 0.9 Å, B at 1.4 Å", "AcH₂ ends, before relaxing and in one cell of its face, in AcH₂, AcH₂ at 2.1 Å"], "other_endings": ["in the same DFT with Cr₅B₃ ending in B, Cr at 0.3 Å, B at 0.6 Å, Cr₃ at 1.2 Å, which ranks 0.12 J/m² behind: contact potential −2.86 eV and work of separation 2.53 J/m², with a bare work function of 4.86 eV for Cr₅B₃ and H–Cr nearest across (its joined cell's furthest atom, of H, moved 2.53 Å; less sure, for a rearranged joined cell, a slab that may have changed form and an unsettled relaxation)", "another pair of endings ties with the first, in this ranking or in the potential's alone, so its values could have come first"], "bonding": "shortest distance across 1.73 Å (H–Cr, the film's atom first); contacts within 1.17 times their covalent radii and 0.7 Å of both atoms' shortest: H–Cr 7.7 per nm² at 1.73–1.93 Å, Ac–B 7.7 per nm² at 2.65–3.29 Å, Ac–Cr 6.6 per nm² at 2.84–3.41 Å", "structure": {"cell_A": [[8.107, 5.611, 0.0], [-8.107, 5.611, 0.0], [0.0, 0.0, 36.0]], "symbols": "B Cr B Cr Cr Cr B Cr B Cr B Cr Cr Cr B Cr B Cr B Cr Cr Cr B Cr B Cr B Cr Cr Cr B Cr B Cr B Cr Cr Cr B Cr B Cr B Cr Cr Cr B Cr B Cr B Cr Cr Cr B Cr B Cr B Cr Cr Cr B Cr B Cr B Cr Cr Cr B Cr B Cr B Cr Cr Cr B Cr B Cr B Cr Cr Cr B Cr B Cr B Cr Cr Cr B Cr B Cr B Cr Cr Cr B Cr B Cr B Cr Cr Cr B Cr B Cr B Cr Cr Cr B Cr Ac H H Ac H H Ac H H Ac H H Ac H H Ac H H Ac H H Ac H H Ac H H Ac H H Ac H H Ac H H Ac H H Ac H H Ac H H Ac H H Ac H H Ac H H Ac H H Ac H H Ac H H Ac H H Ac H H Ac H H", "substrate_atoms": 120, "positions_from_the_learned_potential_A": [[0.11, 8.25, 6.52], [-4.31, 3.91, 6.68], [2.08, 5.73, 6.86], [0.9, 9.97, 7.37], [0.06, 6.05, 7.33], [1.74, 7.74, 7.62], [-2.04, 6.39, 7.79], [-0.95, 8.2, 8.3], [-5.42, 3.92, 8.57], [-3.62, 5.24, 8.93], [0.62, 7.01, 9.22], [-0.95, 5.64, 9.62], [2.71, 7.32, 9.77], [0.92, 9.04, 9.9], [-0.64, 7.63, 10.34], [-4.48, 3.84, 10.63], [0.01, 10.79, 10.95], [0.92, 6.51, 11.27], [2.06, 8.31, 11.57], [-1.78, 6.91, 12.01], [-0.0, 8.62, 12.13], [-6.33, 4.72, 12.25], [-4.77, 3.32, 12.69], [-3.62, 5.12, 13.0], [-0.0, 6.45, 13.3], [1.78, 7.79, 13.62], [0.64, 9.6, 13.93], [-0.91, 8.18, 14.36], [-5.41, 4.31, 14.51], [-1.75, 6.0, 14.63], [-3.34, 4.61, 15.05], [0.92, 6.42, 15.31], [2.71, 7.72, 15.64], [0.92, 9.03, 15.98], [-6.1, 5.27, 16.45], [-4.53, 3.88, 16.61], [-2.75, 5.77, 16.81], [-0.86, 7.36, 16.96], [0.62, 5.96, 17.29], [1.97, 7.56, 17.67], [2.81, 2.64, 6.52], [-1.6, 9.52, 6.68], [-3.32, 5.73, 6.86], [3.6, 4.36, 7.37], [-5.34, 6.05, 7.33], [-3.67, 7.74, 7.62], [0.67, 0.78, 7.79], [1.76, 2.59, 8.3], [5.39, 3.92, 8.57], [7.19, 5.24, 8.93], [-4.78, 7.01, 9.22], [-6.35, 5.64, 9.62], [-2.7, 7.32, 9.77], [3.62, 3.43, 9.9], [2.06, 2.02, 10.34], [-1.78, 9.46, 10.63], [2.71, 5.18, 10.95], [-4.48, 6.51, 11.27], [-3.34, 8.31, 11.57], [0.93, 1.3, 12.01], [2.7, 3.01, 12.13], [4.48, 4.72, 12.25], [-2.07, 8.92, 12.69], [7.18, 5.12, 12.98], [-5.4, 6.45, 13.32], [-3.63, 7.79, 13.63], [3.35, 3.98, 13.95], [1.79, 2.58, 14.37], [5.4, 4.28, 14.52], [-7.16, 6.0, 14.62], [-0.62, 10.2, 15.01], [-4.52, 6.41, 15.39], [-2.68, 7.75, 15.64], [3.62, 3.42, 16.04], [4.75, 5.26, 16.42], [-1.73, 9.49, 16.65], [-0.05, 0.18, 16.7], [1.81, 1.73, 16.97], [-4.83, 5.85, 17.56], [-3.52, 7.56, 17.64], [-2.6, 2.64, 6.52], [1.1, 3.91, 6.68], [7.49, 5.73, 6.86], [-1.81, 4.36, 7.37], [5.46, 6.05, 7.33], [-0.97, 2.13, 7.62], [3.37, 6.39, 7.79], [-3.65, 2.59, 8.3], [-0.01, 3.92, 8.57], [1.78, 5.24, 8.93], [6.03, 7.01, 9.22], [4.46, 5.64, 9.62], [0.0, 1.71, 9.77], [-1.78, 3.43, 9.9], [4.76, 7.63, 10.34], [0.92, 3.84, 10.63], [-2.7, 5.18, 10.95], [6.33, 6.51, 11.27], [-0.64, 2.7, 11.57], [3.63, 6.91, 12.01], [-2.7, 3.01, 12.13], [-0.93, 4.72, 12.25], [0.64, 3.31, 12.69], [1.78, 5.12, 12.99], [5.4, 6.46, 13.3], [-0.93, 2.19, 13.62], [-2.07, 3.99, 13.96], [-3.62, 2.58, 14.36], [-0.0, 4.31, 14.5], [3.65, 5.98, 14.62], [2.1, 4.62, 15.03], [6.32, 6.39, 15.31], [-0.0, 2.16, 15.64], [-1.81, 3.44, 16.05], [-0.69, 5.26, 16.46], [0.94, 3.89, 16.57], [2.66, 5.67, 16.86], [4.56, 7.32, 16.81], [6.07, 5.88, 17.4], [-0.97, 2.05, 17.6], [-1.4, 1.5, 29.48], [0.63, 2.83, 29.44], [-7.48, 5.77, 29.45], [0.63, 9.91, 27.42], [6.7, 5.76, 27.48], [-1.4, 2.84, 27.48], [-1.4, 1.5, 25.33], [0.62, 2.92, 25.33], [-7.48, 5.69, 25.33], [0.65, 9.91, 23.25], [6.7, 5.7, 23.28], [-1.39, 2.83, 23.26], [-1.37, 1.41, 21.18], [0.68, 2.71, 21.3], [-7.41, 5.78, 21.21], [0.71, 10.01, 19.04], [-1.41, 9.97, 20.71], [-1.2, 2.77, 19.17], [-5.45, 7.11, 29.48], [-3.43, 8.44, 29.44], [-3.42, 5.77, 29.45], [-3.42, 4.3, 27.42], [-5.46, 5.76, 27.48], [2.65, 2.84, 27.48], [-5.45, 7.11, 25.33], [-3.43, 8.53, 25.33], [-3.42, 5.69, 25.33], [-3.4, 4.32, 23.25], [-5.44, 5.77, 23.21], [2.64, 2.81, 23.2], [-5.37, 7.07, 20.77], [-3.46, 8.49, 21.26], [-3.37, 5.77, 21.21], [-3.33, 4.01, 19.27], [-5.4, 4.33, 20.98], [2.57, 4.38, 21.07], [2.66, 7.11, 29.48], [-3.43, 2.83, 29.44], [4.68, 5.77, 29.45], [4.68, 4.3, 27.42], [2.65, 5.76, 27.48], [2.65, 8.46, 27.48], [2.66, 7.11, 25.33], [-3.43, 2.92, 25.33], [4.68, 5.69, 25.33], [4.65, 4.28, 23.3], [2.64, 5.75, 23.29], [2.67, 8.48, 23.28], [2.6, 7.15, 21.19], [-3.41, 2.72, 21.39], [4.65, 5.81, 21.36], [4.52, 4.54, 19.2], [2.65, 6.07, 18.62], [2.52, 8.4, 19.08], [-1.4, 7.11, 29.48], [0.63, 8.44, 29.44], [0.63, 5.77, 29.45], [0.63, 4.3, 27.42], [-1.4, 5.76, 27.48], [-1.4, 8.46, 27.48], [-1.4, 7.11, 25.33], [0.62, 8.53, 25.33], [0.63, 5.69, 25.33], [0.62, 4.31, 23.22], [-1.4, 5.8, 23.2], [-1.4, 8.45, 23.15], [-1.48, 7.2, 20.7], [0.55, 8.5, 21.17], [0.53, 5.9, 21.27], [0.67, 4.3, 19.37], [-1.37, 4.27, 21.09], [-1.87, 8.41, 18.16]], "relaxed_positions_A": [[0.11, 8.25, 6.52], [-4.31, 3.91, 6.68], [2.08, 5.73, 6.86], [0.9, 9.97, 7.37], [0.06, 6.05, 7.33], [1.74, 7.74, 7.62], [-2.04, 6.39, 7.79], [-0.95, 8.2, 8.3], [-5.42, 3.92, 8.57], [-3.62, 5.24, 8.93], [0.62, 7.01, 9.22], [-0.95, 5.64, 9.62], [2.71, 7.32, 9.77], [0.92, 9.04, 9.9], [-0.64, 7.63, 10.34], [-4.48, 3.84, 10.63], [0.01, 10.79, 10.95], [0.92, 6.51, 11.27], [2.06, 8.31, 11.57], [-1.78, 6.91, 12.01], [0.0, 8.62, 12.13], [-6.33, 4.72, 12.25], [-4.77, 3.32, 12.7], [-3.63, 5.11, 13.0], [-0.0, 6.46, 13.31], [1.78, 7.8, 13.62], [0.64, 9.6, 13.95], [-0.92, 8.19, 14.37], [-5.41, 4.33, 14.52], [-1.76, 5.99, 14.64], [-3.33, 4.62, 15.06], [0.91, 6.41, 15.32], [2.7, 7.73, 15.67], [0.93, 9.05, 16.0], [-6.11, 5.27, 16.53], [-4.51, 3.9, 16.61], [-2.72, 5.71, 16.84], [-0.86, 7.33, 16.93], [0.63, 5.95, 17.3], [1.89, 7.58, 17.71], [2.81, 2.64, 6.52], [-1.6, 9.52, 6.68], [-3.32, 5.73, 6.86], [3.6, 4.36, 7.37], [-5.34, 6.05, 7.33], [-3.67, 7.74, 7.62], [0.67, 0.78, 7.79], [1.76, 2.59, 8.3], [5.39, 3.92, 8.57], [7.19, 5.24, 8.93], [-4.78, 7.01, 9.22], [-6.35, 5.64, 9.62], [-2.7, 7.32, 9.77], [3.62, 3.43, 9.9], [2.06, 2.02, 10.34], [-1.78, 9.46, 10.63], [2.71, 5.18, 10.95], [-4.48, 6.51, 11.27], [-3.34, 8.31, 11.57], [0.93, 1.3, 12.01], [2.7, 3.01, 12.13], [4.48, 4.72, 12.25], [-2.07, 8.92, 12.7], [7.17, 5.1, 12.99], [-5.4, 6.46, 13.33], [-3.63, 7.79, 13.64], [3.35, 3.98, 13.97], [1.79, 2.59, 14.37], [5.4, 4.31, 14.53], [-7.18, 6.0, 14.63], [-0.62, 10.21, 15.04], [-4.52, 6.4, 15.39], [-2.7, 7.75, 15.65], [3.62, 3.42, 16.06], [4.73, 5.25, 16.5], [-1.74, 9.52, 16.65], [-0.05, 0.17, 16.75], [1.85, 1.76, 16.93], [-4.81, 5.84, 17.57], [-3.52, 7.54, 17.68], [-2.6, 2.64, 6.52], [1.1, 3.91, 6.68], [7.49, 5.73, 6.86], [-1.81, 4.36, 7.37], [5.46, 6.05, 7.33], [-0.97, 2.13, 7.62], [3.37, 6.39, 7.79], [-3.65, 2.59, 8.3], [-0.01, 3.92, 8.57], [1.78, 5.24, 8.93], [6.03, 7.01, 9.22], [4.46, 5.64, 9.62], [0.0, 1.71, 9.77], [-1.78, 3.43, 9.9], [4.76, 7.63, 10.34], [0.92, 3.84, 10.63], [-2.7, 5.18, 10.95], [6.33, 6.51, 11.27], [-0.64, 2.7, 11.57], [3.63, 6.91, 12.01], [-2.7, 3.01, 12.13], [-0.93, 4.72, 12.25], [0.64, 3.31, 12.7], [1.78, 5.11, 13.0], [5.41, 6.46, 13.31], [-0.93, 2.2, 13.64], [-2.06, 3.99, 13.97], [-3.62, 2.59, 14.37], [-0.0, 4.32, 14.51], [3.65, 5.99, 14.63], [2.11, 4.63, 15.05], [6.31, 6.39, 15.33], [0.01, 2.16, 15.66], [-1.8, 3.45, 16.06], [-0.69, 5.24, 16.54], [0.95, 3.91, 16.57], [2.67, 5.71, 16.89], [4.57, 7.34, 16.79], [6.07, 5.87, 17.44], [-1.0, 2.04, 17.63], [-1.4, 1.53, 29.65], [0.62, 2.86, 29.61], [-7.48, 5.8, 29.62], [0.62, 9.95, 27.6], [6.7, 5.79, 27.66], [-1.4, 2.88, 27.66], [-1.4, 1.53, 25.5], [0.62, 2.95, 25.5], [-7.48, 5.72, 25.5], [0.66, 9.95, 23.41], [6.7, 5.73, 23.43], [-1.4, 2.83, 23.39], [-1.38, 1.42, 21.33], [0.64, 2.78, 21.4], [-7.43, 5.76, 21.33], [0.76, 10.04, 19.11], [-1.41, 9.99, 20.71], [-1.16, 2.7, 19.23], [-5.45, 7.14, 29.65], [-3.43, 8.48, 29.61], [-3.43, 5.8, 29.62], [-3.43, 4.33, 27.6], [-5.46, 5.79, 27.66], [2.65, 2.88, 27.66], [-5.46, 7.14, 25.5], [-3.43, 8.56, 25.5], [-3.43, 5.72, 25.5], [-3.39, 4.37, 23.38], [-5.43, 5.82, 23.35], [2.61, 2.82, 23.33], [-5.39, 7.11, 21.18], [-3.48, 8.62, 21.33], [-3.37, 5.75, 21.28], [-3.37, 4.02, 19.31], [-5.4, 4.38, 21.06], [2.53, 4.38, 21.1], [2.65, 7.14, 29.65], [-3.43, 2.86, 29.61], [4.68, 5.8, 29.62], [4.68, 4.33, 27.6], [2.64, 5.79, 27.66], [2.65, 8.49, 27.66], [2.65, 7.14, 25.5], [-3.43, 2.95, 25.5], [4.68, 5.72, 25.5], [4.63, 4.31, 23.45], [2.62, 5.78, 23.43], [2.68, 8.5, 23.41], [2.59, 7.16, 21.34], [-3.42, 2.75, 21.49], [4.63, 5.8, 21.46], [4.5, 4.53, 19.26], [2.59, 6.09, 18.68], [2.5, 8.33, 19.15], [-1.4, 7.14, 29.65], [0.62, 8.48, 29.61], [0.62, 5.8, 29.62], [0.62, 4.33, 27.6], [-1.41, 5.79, 27.66], [-1.4, 8.49, 27.66], [-1.4, 7.14, 25.5], [0.62, 8.56, 25.5], [0.62, 5.72, 25.5], [0.59, 4.34, 23.38], [-1.4, 5.89, 23.3], [-1.41, 8.49, 23.31], [-1.47, 7.27, 21.11], [0.59, 8.59, 21.28], [0.52, 5.9, 21.4], [0.55, 4.38, 19.42], [-1.39, 4.29, 21.19], [-1.89, 8.41, 18.16]], "largest_force_eV_per_A": 0.047}, "notes_on_the_results": {"warnings": ["The joined cell has rearranged, moving an atom of H in AcH₂ by 2.5 Å, and another search could end elsewhere.", "In the joined cell, through much of the slab of AcH₂, some distances between neighbours have changed by about 1.3 Å beyond any strain, so it may no longer have the structure that is named."]}, "run_times": ["structure search with the learned potential PET-MAD and D3 (192 atoms): 437 s on 16 vCPUs (Intel Xeon).", "r²SCAN+rVV10 relaxation of a slab in our DFT code, 5 runs (72 to 192 atoms): 206 to 4,434 s each on 16 vCPUs (AMD EPYC).", "r²SCAN+rVV10 single point of a slab in our DFT code, 2 runs (192 atoms): 947 to 1,003 s each on 60 vCPUs (Intel Xeon).", "r²SCAN+rVV10 relaxation of a slab in our DFT code, 2 runs (120 atoms): 138 to 157 s each on 16 vCPUs (AMD EPYC).", "r²SCAN+rVV10 single point of a slab in our DFT code, 2 runs (120 atoms): 138 to 164 s each on 16 vCPUs (AMD EPYC).", "r²SCAN+rVV10 single point of a slab in our DFT code (72 atoms): 235 s on 16 vCPUs (AMD EPYC).", "a step, with no result as it stopped with an error, 4 runs: 3 to 5 s each on 16 vCPUs (AMD EPYC, Intel Xeon)."]}